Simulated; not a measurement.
{"formula": "C10H8CoN2O6V2", "space_group": "P-1", "property": "band gap", "method": {"name": "HSE06, without phonons or spin–orbit coupling", "program": "dft", "known_error": "In our tests on 44 magnetic insulators of 3d metals, HSE06 missed the measured gap, mostly an edge of absorption, by 0.7 eV on average, and was usually too wide."}, "notes": ["Excitations within a partly filled d shell can absorb light far below this gap.", "Coordinates of k are in the reciprocal axes of the conventional cell.", "The remaining notes are on the crystal's structure and ground state.", "r²SCAN+rVV10 can choose the wrong magnetic order, or give one to a crystal that really has none."], "values": {"band_gap_eV": 3.2, "gap_type": "indirect, but nearly direct", "valence_top_at": "zone-boundary point k = (0, 0, 0.5)", "conduction_bottom_at": "zone-boundary point k = (0.5, 0, 0.5)", "least_direct_gap_eV": 3.22, "least_direct_gap_at": "zone-boundary point k = (0.5, 0, 0.5)"}, "structure": {"cell": {"a": 8.015, "b": 8.467, "c": 9.915, "alpha": 87.03, "beta": 77.16, "gamma": 75.8}, "sites": [["N", "2i", 0.0154, 0.3492, 0.2532], ["N", "2i", 0.3378, 0.6626, 0.3621], ["H", "2i", 0.022, 0.1118, 0.2117], ["H", "2i", 0.028, 0.5865, 0.2751], ["H", "2i", 0.2266, 0.9024, 0.3224], ["H", "2i", 0.2513, 0.0913, 0.9944], ["H", "2i", 0.2563, 0.5883, 0.0632], ["H", "2i", 0.3074, 0.586, 0.83], ["H", "2i", 0.4437, 0.9141, 0.1017], ["H", "2i", 0.4672, 0.4249, 0.3856], ["Co", "2i", 0.1644, 0.6596, 0.5509], ["V", "2i", 0.2287, 0.2246, 0.5292], ["V", "2i", 0.3772, 0.9095, 0.7028], ["C", "2i", 0.0791, 0.2139, 0.1752], ["C", "2i", 0.0804, 0.479, 0.2104], ["C", "2i", 0.208, 0.2028, 0.0549], ["C", "2i", 0.2083, 0.4793, 0.0912], ["C", "2i", 0.2763, 0.3381, 0.011], ["C", "2i", 0.3319, 0.7972, 0.2836], ["C", "2i", 0.4082, 0.4748, 0.8021], ["C", "2i", 0.412, 0.3355, 0.8836], ["C", "2i", 0.4537, 0.803, 0.1614], ["C", "2i", 0.4663, 0.5301, 0.319], ["O", "2i", 0.0356, 0.1992, 0.5119], ["O", "2i", 0.2134, 0.423, 0.5452], ["O", "2i", 0.2697, 0.8004, 0.6331], ["O", "2i", 0.2834, 0.1224, 0.6799], ["O", "2i", 0.3582, 0.868, 0.8652], ["O", "2i", 0.3929, 0.1416, 0.3833]], "relaxed_in": "r²SCAN+rVV10", "starting_structure": "a measured one from the Crystallography Open Database"}, "ground_state": {"method": "r²SCAN+rVV10", "program": "dft", "energy_above_hull_meV_per_atom": 177, "band_gap_eV": 1.48, "magnetic_order": "antiferromagnetic"}, "run_times": {"this_property": ["HSE06 single point with band energies (58 atoms, 12 k-points, bands at 6 k-points, spin-polarised): 2.4 min on 32 vCPUs (AMD EPYC)."]}}